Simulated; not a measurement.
{"formula": "BSF", "space_group": "P2_1/m", "property": "lattice thermal conductivity", "of": {"temperature_K": 600}, "method": {"name": "the phonons' Boltzmann equation with three-phonon, four-phonon and isotope scattering, and wave-like tunnelling between branches, on forces from r²SCAN+rVV10", "program": "The DFT code, phono3py 4.13 and FourPhonon 1.3, with our own scripts for the force constants", "known_error": "In our test of r²SCAN+rVV10 near 300 K on 14 crystals of layers or chains, and none of molecules, it was typically a factor of 1.4 from the measured value, and mostly too high."}, "notes": ["The crystal is taken as perfectly ordered, and any mixing of its elements on one kind of site, as in a solid solution, would usually lower the conductivity, and greatly if their masses differ widely.", "The conductivity is a mean over directions, for the perfect lattice as it is at 0 K, whether or not that survives to this temperature.", "The force constants were fitted to the forces in 244 randomly displaced supercells, with Born charges found by perturbation theory with r²SCAN.", "The strongest bonds set the cubic forces' share, which says little of a loosely held atom.", "The carriers' medians are weighted by the heat that each mode carries, and that of the free path needn't be the product of the other two. These medians follow whichever modes still carry the heat, so more scattering can raise them.", "Branches are counted from the lowest at each wavevector.", "The phonons' mesh has 1,881 wavevectors, and a listed mode's share of the heat is that of all its equivalent wavevectors together. The modes nearest Γ also stand for the longer waves that the mesh misses, so their shares, and those of the lowest frequencies, depend on the mesh. The four-phonon rates are sampled at random, so the lifetime and share of a mode that is scattered mostly that way can be far off.", "Tunnelling between branches is in the conductivity, and is left out of the shares of the heat and of the medians.", "Wavevectors q are in the reciprocal axes of the conventional cell.", "The remaining notes are on the crystal's structure and ground state.", "The gap in r²SCAN+rVV10 is typically 20 to 30% too narrow, by our tests."], "caution": "Some of these results are doubtful; see the notes after them.", "values": {"conductivity_W_per_m_K": 2.9, "conductivity_by_axis_W_per_m_K": {"a": null, "b": 7.5, "c": null}, "principal_conductivities_W_per_m_K": [null, null, 7.5], "isotopically_pure_conductivity_W_per_m_K": 3.0, "conductivity_in_100_nm_grains_W_per_m_K": 2.7, "frequency_below_which_heat_is_carried_in_100_nm_grains_cm-1": {"50%": 173, "90%": 403}, "percent_of_heat_by_the_lowest_three_branches_in_100_nm_grains": 37, "lattice_thermal_diffusivity_mm2_per_s": 1.2, "isochoric_heat_capacity_MJ_per_m3_K": 2.46, "heat_carriers": {"median_free_path_nm": 4.0, "median_speed_km_per_s": 3.6, "median_lifetime_ps": 1.0, "percent_of_heat_capacity_that_carries_half_the_heat": 4.6}, "frequency_below_which_heat_is_carried_cm-1": {"50%": 154, "90%": 403}, "percent_of_heat_by_frequency_cm-1": {"0 to 100": 39, "100 to 200": 16, "200 to 300": 10, "300 to 400": 23, "400 to 500": 5, "500 to 600": 2, "over 600": 4}, "percent_of_heat_by_branch": {"1": 8, "2": 11, "3": 22, "4": 11, "5": 8, "6": 1, "7 to 18": 39}, "modes_that_carry_the_most_heat": [{"branch": 3, "at": "q = (1/11, 1/19, 0)", "equivalent_wavevectors": 4, "frequency_cm-1": 51, "speed_km_per_s": 8.2, "lifetime_ps": 8.6, "percent_of_heat": 3.4}, {"branch": 3, "at": "q = (0, 1/19, 0)", "equivalent_wavevectors": 2, "frequency_cm-1": 50, "speed_km_per_s": 8.4, "lifetime_ps": 14, "percent_of_heat": 3.3}, {"branch": 3, "at": "q = (1/11, 1/19, −1/9)", "equivalent_wavevectors": 4, "frequency_cm-1": 53, "speed_km_per_s": 7.9, "lifetime_ps": 5.8, "percent_of_heat": 2.0}, {"branch": 3, "at": "q = (1/11, 1/19, 1/9)", "equivalent_wavevectors": 4, "frequency_cm-1": 52, "speed_km_per_s": 8.0, "lifetime_ps": 4.6, "percent_of_heat": 1.6}, {"branch": 3, "at": "q = (2/11, 1/19, 0)", "equivalent_wavevectors": 4, "frequency_cm-1": 55, "speed_km_per_s": 7.4, "lifetime_ps": 4.6, "percent_of_heat": 1.2}, {"branch": 3, "at": "q = (0, 1/19, 1/9)", "equivalent_wavevectors": 4, "frequency_cm-1": 51, "speed_km_per_s": 8.2, "lifetime_ps": 2.0, "percent_of_heat": 0.8}, {"branch": 3, "at": "q = (2/11, 1/19, −1/9)", "equivalent_wavevectors": 4, "frequency_cm-1": 57, "speed_km_per_s": 7.0, "lifetime_ps": 3.1, "percent_of_heat": 0.7}, {"branch": 3, "at": "q = (2/11, 1/19, 1/9)", "equivalent_wavevectors": 4, "frequency_cm-1": 57, "speed_km_per_s": 7.4, "lifetime_ps": 2.8, "percent_of_heat": 0.7}], "heat_capacity_weighted_anharmonic_linewidth_percent_of_frequency": 6.1, "that_linewidth_without_four_phonon_scattering_percent": 3.0, "cubic_forces_at_classical_thermal_displacements_percent_of_harmonic": 21, "four_phonon_percent_of_heat_carrying_phonons_scattering": 33, "tunnelling_percent_of_conductivity": 8}, "structure": {"cell": {"a": 4.895, "b": 3.068, "c": 5.971, "beta": 94.47}, "sites": [["B", "2e", 0.0291, 0.25, 0.3297], ["S", "2e", 0.2141, 0.25, 0.6422], ["F", "2e", 0.1891, 0.25, 0.1585]], "relaxed_in": "r²SCAN+rVV10", "starting_structure": "a calculated one from the Alexandria database"}, "ground_state": {"method": "r²SCAN+rVV10", "program": "dft", "energy_above_hull_meV_per_atom": 73, "magnetic_order": "none"}, "notes_on_the_results": {"notes": ["The direction of the lowest principal value lies 11° from the normal to b and c.", "The lowest value by direction isn't settled, since much of it is tunnelling between modes, which this method overestimates across weakly bound layers or chains. So only the highest counts as a value. The middle principal value, 0.85, may be too high, since 38% of it is tunnelling between modes, which this method overestimates across weakly bound chains or molecules.", "The conductivity would be 83% higher without four-phonon scattering, and 4% lower in the relaxation-time approximation. The rise without four-phonon scattering is more than those collisions' share suggests, partly since it rests on modes with little other scattering, which are sampled coarsely.", "Our own correction for the longest sound waves, which phono3py's mesh samples poorly, gives 4% of the conductivity.", "The grains' walls are taken to scatter every phonon. The conductivity in grains includes 0.24 W/(m K) of tunnelling, which was calculated again with the walls' scattering added to the modes' widths.", "Tunnelling isn't calculated again for the mean values without four-phonon scattering and with one isotope of each element, but is held at 0.24 W/(m K).", "By the fitted force constants, the lowest optical mode at Γ is 93 cm⁻¹, with 58% of its kinetic energy on F and 34% on S; and the lowest mode of the waves that double the cell, at q = (0, 0, 1/2), is 21 cm⁻¹, moving the atoms mostly along b, with 53% of its kinetic energy on S, 29% on F and 18% on B. Under 40 cm⁻¹ the fit can be off by tens of cm⁻¹, and can hide a weak instability. A mode can be low because its atoms are heavy, so these shares needn't show which atom is held most loosely.", "At 600 K its phonons are strongly damped. Heat then also shifts their frequencies, which is left out, and can change the value by a third or more.", "The widths and the four-phonon share may be too high, and the conductivity too low, since the crystal has stiff bonds, with phonons up to 1291 cm⁻¹, and where such bonds swing, as in a molecular ion, this method can overstate four-phonon scattering.", "In its harmonic spectrum, by frozen waves, a mode at Γ or on the zone's boundary is too soft, beside the calculation's noise, to be sure of its frequency or that it's real.", "The remaining notes are on the crystal's structure and ground state.", "The crystal lies 73 meV per atom above another structure of this formula, one from our own calculations in space group P3m1, whose strongest bonds, judged by their lengths, form layers."]}, "run_times": {"this_property": ["Drawing of randomly displaced supercells: 1 s on 4 vCPUs (Intel Xeon).", "r²SCAN+rVV10 single point, 246 runs: from 5 s (18 atoms, 12 k-points) to 19 s (30 atoms, 12 k-points) on 4 vCPUs (Intel Xeon), summing to 37 min.", "r²SCAN+rVV10 single point, 2 runs (30 atoms, 18 k-points): 5 to 8 s each on 16 vCPUs (Intel Xeon).", "r²SCAN DFPT permittivity and Born charges with their ground state (6 atoms, 96 k-points, further k-points of its own for the field's response): 32 s on 4 vCPUs (Intel Xeon).", "phono3py and FourPhonon, phonon Boltzmann transport with three-phonon scattering and randomly sampled four-phonon processes, after a fit of force constants to given forces (6 atoms, 1,881 three-phonon q-points): 5.5 min on 16 vCPUs (AMD EPYC).", "Together these used 4.0 vCPU-hours."]}}